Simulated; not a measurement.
{"material": "amorphous SiO₂/largely crystalline HfO₂ with an oxide layer of 50% Rb and 50% Ta", "family": "dipole layers between amorphous silica and largely crystalline hafnia", "design": {"dopant": "Rb", "codopant": "Ta", "share": 50}, "added_cations_1e14_per_cm2": {"Rb": 3.63, "Ta": 3.63}, "method": "Learned potentials made this structure. NEP89 quenched the two films, and PET-MAD relaxed them, and then, with every mass set to 25 u, melted the middle of the stack at 5000 K, held it at 3200 K for 4.5 ps, cooled it to 1400 K in 9 ps and then to 100 K, and relaxed it. r²SCAN at 500 eV (PAW, Γ point, dipole correction) then relaxed it for up to 12 steps, towards 0.12 eV/Å. Atoms tagged 0 stayed where the potentials put them, and those tagged 2 moved as one body. The undoped stacks' and crystalline oxides' values were calculated beforehand in the DFT code, with the same PAW files. A threshold shift is the vacuum step of a blank, which is the same stack with a layer of HfO₂, less this stack's.", "check_against_measurements": "This method missed its check: for six elements, differences between mean shifts were 0.32 V off, where 0.25 was allowed and predicting no change gives 0.44. That supports a large change's direction, and not its size. The other quantities are unchecked. No measured shift was compared for Rb.", "limits": "There is no silicon channel, gate metal or fixed charge, and the layer was put at the interface by hand. The potentials have no explicit long-range electrostatics. PET-MAD's energies favour large dipoles more than r²SCAN's do, so it probably exaggerates differences between layers. The slab's free faces can set its gap. The melt's height is fixed by an assumed volume for each oxide, which the added thickness mostly repeats.", "note": "This is one small glass. Its step scatters from glass to glass by 0.6 to 1.2 V, depending on the layer, so only the mean of many is a prediction. A state's shares are as the DFT code divides it among the atoms, and another division would give other shares.", "zero_of_the_shifts": "The blank only adds HfO₂ to HfO₂, which should shift nothing, yet its vacuum step lies 0.26 ± 0.05 V from that of the stack with no layer, for an unknown cause. So the zero of these shifts is unsure by about that much, and those from the blank were mostly more negative than the measured ones.", "threshold_shift_of_all_cells_V": {"mean": -1.18, "standard_error": 0.084, "cells": 128, "mean_from_the_stack_with_no_layer": -0.916}, "r2SCAN": {"vacuum_step_hafnia_less_silica_eV": 1.713, "slab_gap_eV": 2.359, "highest_filled_state_shares": {"Si": 0.0, "O": 0.96, "Hf": 0.04, "Ta": 0.0, "Rb": 0.0}, "lowest_empty_state_shares": {"Si": 0.28, "O": 0.7, "Hf": 0.0, "Ta": 0.0, "Rb": 0.02}, "threshold_shift_V": -3.239, "largest_force_left_eV_per_angstrom": 0.6, "dopants": {"Rb": {"effective_coordination_number": 6.08, "oxygen_bond_angstrom": 2.917, "share_of_its_oxygens_on_Si": 0.5, "share_of_its_oxygens_on_Hf": 0.46}, "Ta": {"effective_coordination_number": 5.08, "oxygen_bond_angstrom": 1.928, "share_of_its_oxygens_on_Si": 0.2, "share_of_its_oxygens_on_Hf": 0.7}}, "Si_O_Si_bridges": 45, "oxygens_on_one_Si": 6, "O_O_bonds": 0}, "structure_from_the_learned_potentials": {"cell_angstrom": [10.5, 10.5, 30.0], "elements": "Si Si O O Si O Si O Si Si O O O O O O Si O O Si O O Si O O O O O Si O O O O Si O O Si Si O O Si O Si Si O O Si Si O O O O O O Si O O O O O O O Si O O Si O Si Si O O Si O O O Hf Hf O Hf Hf O Hf Hf O O O O O O Hf O O O O O O O O O Hf Hf O O O Hf Hf O O O Hf O O O O Hf O Hf O O Hf Hf O Hf Hf Hf Hf O O O O O Hf O Hf O O O O O Hf O O O Hf Ta Rb O O Ta Rb Rb O O O Ta O O Ta O Rb O O O O", "tags": "10101111000111100010000110110000000110011110001110101001110001100001000111221222111212212211122122212112111212222121112212112121112222112121112211111111111111111111", "positions_angstrom": [[0.605, 4.364, 13.057], [3.743, 7.962, 6.413], [3.267, 0.299, 13.131], [6.683, 7.696, 8.308], [9.738, 6.98, 12.265], [1.374, 7.827, 9.799], [7.211, 10.418, 11.989], [2.714, 5.63, 9.464], [7.82, 4.75, 7.466], [2.595, 2.684, 7.742], [5.491, 1.182, 6.579], [2.076, 1.223, 15.328], [4.288, 5.174, 13.275], [6.002, 0.624, 12.865], [6.547, 10.112, 10.519], [7.615, 5.301, 8.984], [2.109, 6.927, 8.722], [10.08, 1.79, 8.578], [6.323, 6.875, 10.734], [6.416, 6.373, 9.192], [4.412, 10.348, 8.541], [3.906, 3.559, 8.061], [4.159, 0.345, 7.005], [8.546, 0.9, 12.152], [5.697, 7.273, 13.229], [9.396, 4.462, 7.302], [4.389, 2.666, 12.828], [4.328, 0.916, 10.856], [6.806, 7.455, 6.696], [1.114, 6.364, 7.59], [6.284, 1.548, 9.076], [2.072, 2.208, 9.178], [2.573, 7.153, 5.56], [4.028, 4.717, 9.182], [5.128, 5.672, 8.529], [2.075, 3.96, 12.41], [10.458, 8.626, 9.66], [6.64, 1.864, 7.51], [7.368, 5.939, 6.44], [0.668, 4.859, 14.569], [10.074, 1.555, 12.422], [0.062, 5.575, 12.058], [1.922, 0.236, 14.102], [9.496, 8.738, 6.768], [3.752, 9.564, 6.113], [1.523, 3.654, 7.069], [4.472, 1.11, 12.456], [0.725, 1.312, 9.593], [4.307, 4.186, 10.724], [0.493, 5.216, 5.373], [10.375, 7.755, 13.493], [6.892, 3.44, 7.233], [10.004, 3.092, 12.986], [9.544, 8.254, 8.329], [1.056, 6.641, 5.998], [9.694, 8.014, 10.959], [0.524, 10.17, 9.661], [0.509, 0.584, 13.286], [3.296, 7.754, 7.977], [2.926, 1.389, 6.852], [8.011, 1.134, 7.113], [7.518, 8.918, 12.455], [3.712, 4.066, 12.303], [10.473, 7.84, 5.816], [5.292, 7.533, 6.08], [9.605, 1.288, 7.084], [10.063, 10.273, 6.703], [5.361, 0.413, 9.729], [0.107, 3.94, 6.365], [7.954, 8.522, 6.226], [10.096, 2.412, 5.976], [6.89, 7.422, 12.196], [10.335, 2.843, 16.396], [6.434, 7.277, 15.85], [1.896, 3.976, 22.81], [8.616, 0.475, 24.192], [6.818, 2.089, 19.195], [4.614, 7.481, 22.617], [3.369, 0.477, 24.202], [6.03, 2.227, 23.091], [5.964, 5.803, 20.954], [2.064, 1.522, 19.852], [0.784, 1.259, 16.983], [9.867, 3.979, 22.606], [0.121, 4.221, 18.838], [9.866, 0.478, 22.61], [4.665, 2.23, 24.568], [6.969, 8.638, 18.326], [4.615, 0.481, 22.614], [0.783, 5.727, 23.092], [8.435, 1.693, 20.316], [0.326, 1.832, 11.034], [8.663, 8.889, 20.502], [9.864, 7.478, 22.607], [1.895, 7.479, 22.812], [1.445, 6.986, 19.088], [9.913, 2.23, 24.566], [7.473, 9.228, 24.616], [7.472, 5.723, 24.621], [7.158, 7.343, 20.182], [6.03, 9.227, 23.094], [2.347, 1.926, 17.97], [6.111, 4.615, 15.515], [2.222, 2.228, 24.627], [10.285, 7.486, 20.335], [9.668, 0.165, 20.56], [0.497, 2.205, 20.994], [2.224, 9.228, 24.626], [0.658, 9.224, 20.983], [3.368, 7.477, 24.204], [7.145, 0.477, 22.8], [4.615, 3.985, 22.616], [1.895, 0.477, 22.814], [9.383, 7.479, 18.473], [0.782, 2.227, 23.095], [5.759, 2.542, 20.877], [7.14, 4.341, 17.361], [7.941, 3.933, 19.248], [9.914, 9.224, 24.566], [8.619, 7.474, 24.193], [9.418, 4.051, 20.491], [7.472, 2.225, 24.615], [4.805, 9.636, 19.362], [2.88, 6.977, 17.559], [0.781, 9.226, 23.095], [0.152, 4.742, 16.547], [7.145, 3.977, 22.801], [2.832, 3.532, 20.19], [5.906, 8.843, 20.83], [3.289, 0.074, 20.131], [7.142, 7.475, 22.808], [3.368, 3.977, 24.203], [9.914, 5.725, 24.563], [8.618, 3.975, 24.191], [0.713, 5.533, 20.963], [7.408, 2.408, 17.221], [4.665, 5.728, 24.578], [6.871, 6.175, 18.386], [2.222, 5.728, 24.623], [4.828, 4.274, 20.337], [0.354, 0.601, 18.926], [3.655, 5.757, 19.146], [4.667, 9.23, 24.572], [6.028, 5.725, 23.099], [1.829, 5.027, 19.424], [2.802, 7.538, 12.47], [5.485, 3.702, 18.53], [1.823, 9.176, 14.449], [5.341, 6.177, 14.863], [3.911, 3.084, 16.213], [7.328, 3.808, 11.762], [0.082, 10.043, 16.234], [8.189, 6.472, 12.471], [5.719, 0.599, 18.513], [0.189, 8.411, 15.341], [8.75, 6.046, 20.655], [1.993, 4.941, 17.421], [7.933, 7.421, 17.279], [8.766, 5.462, 16.657], [6.846, 0.007, 16.021], [3.888, 8.566, 17.963], [3.773, 6.466, 15.772], [1.046, 7.157, 16.378], [8.844, 8.213, 15.721]]}, "structure_after_r2SCAN": {"cell_angstrom": [10.5, 10.5, 30.0], "elements": "Si Si O O Si O Si O Si Si O O O O O O Si O O Si O O Si O O O O O Si O O O O Si O O Si Si O O Si O Si Si O O Si Si O O O O O O Si O O O O O O O Si O O Si O Si Si O O Si O O O Hf Hf O Hf Hf O Hf Hf O O O O O O Hf O O O O O O O O O Hf Hf O O O Hf Hf O O O Hf O O O O Hf O Hf O O Hf Hf O Hf Hf Hf Hf O O O O O Hf O Hf O O O O O Hf O O O Hf Ta Rb O O Ta Rb Rb O O O Ta O O Ta O Rb O O O O", "tags": "10101111000111100010000110110000000110011110001110101001110001100001000111221222111212212211122122212112111212222121112212112121112222112121112211111111111111111111", "positions_angstrom": [[0.563, 4.295, 13.061], [3.743, 7.962, 6.413], [3.312, 0.242, 13.236], [6.683, 7.696, 8.308], [9.654, 6.847, 12.208], [1.374, 7.852, 9.774], [7.203, 10.375, 11.994], [2.71, 5.633, 9.45], [7.82, 4.75, 7.466], [2.595, 2.684, 7.742], [5.491, 1.182, 6.579], [1.75, 1.23, 15.223], [4.236, 5.176, 13.249], [5.998, 0.582, 12.881], [6.53, 10.105, 10.518], [7.615, 5.301, 8.984], [2.109, 6.927, 8.722], [10.08, 1.79, 8.578], [6.25, 6.927, 10.709], [6.416, 6.373, 9.192], [4.412, 10.348, 8.541], [3.906, 3.559, 8.061], [4.159, 0.345, 7.005], [8.549, 0.831, 12.16], [5.618, 7.304, 13.205], [9.396, 4.462, 7.302], [4.36, 2.634, 12.856], [4.304, 0.871, 10.882], [6.806, 7.455, 6.696], [1.114, 6.364, 7.59], [6.284, 1.548, 9.076], [2.072, 2.208, 9.178], [2.573, 7.153, 5.56], [4.028, 4.717, 9.182], [5.128, 5.672, 8.529], [2.06, 3.936, 12.455], [10.43, 8.605, 9.68], [6.64, 1.864, 7.51], [7.368, 5.939, 6.44], [0.487, 4.838, 14.561], [10.083, 1.474, 12.344], [-0.001, 5.456, 12.016], [1.842, 0.164, 14.049], [9.496, 8.738, 6.768], [3.752, 9.564, 6.113], [1.523, 3.654, 7.069], [4.463, 1.075, 12.488], [0.72, 1.314, 9.592], [4.233, 4.155, 10.713], [0.493, 5.216, 5.373], [10.332, 7.668, 13.388], [6.892, 3.44, 7.233], [10.085, 2.94, 13.058], [9.544, 8.254, 8.329], [1.056, 6.641, 5.998], [9.652, 7.88, 10.898], [0.47, 10.17, 9.71], [0.574, 0.397, 12.997], [3.296, 7.754, 7.977], [2.926, 1.389, 6.852], [8.011, 1.134, 7.113], [7.502, 8.86, 12.422], [3.701, 4.03, 12.291], [10.473, 7.84, 5.816], [5.292, 7.533, 6.08], [9.605, 1.288, 7.084], [10.063, 10.273, 6.703], [5.352, 0.425, 9.742], [0.107, 3.94, 6.365], [7.954, 8.522, 6.226], [10.096, 2.412, 5.976], [6.833, 7.367, 12.196], [9.858, 2.782, 16.198], [6.168, 7.311, 15.84], [1.527, 3.802, 22.681], [8.246, 0.301, 24.063], [6.355, 1.87, 18.992], [4.245, 7.307, 22.487], [3.0, 0.303, 24.072], [5.661, 2.053, 22.962], [5.62, 5.624, 20.836], [1.57, 1.515, 19.649], [0.343, 1.21, 16.785], [9.497, 3.806, 22.476], [-0.189, 4.161, 18.655], [9.496, 0.304, 22.48], [4.296, 2.057, 24.439], [6.918, 8.632, 18.178], [4.246, 0.307, 22.484], [0.413, 5.553, 22.962], [7.809, 1.078, 19.989], [0.272, 1.917, 10.975], [8.35, 8.638, 20.398], [9.495, 7.305, 22.477], [1.526, 7.305, 22.682], [1.239, 6.887, 19.063], [9.544, 2.056, 24.436], [7.104, 9.054, 24.486], [7.103, 5.549, 24.491], [6.801, 7.218, 20.136], [5.661, 9.053, 22.964], [1.856, 1.982, 17.794], [5.728, 4.657, 15.598], [1.853, 2.054, 24.498], [9.984, 7.319, 20.233], [9.312, -0.05, 20.411], [-0.021, 2.088, 20.808], [1.854, 9.054, 24.497], [0.332, 9.045, 20.837], [2.998, 7.304, 24.074], [6.775, 0.303, 22.671], [4.246, 3.811, 22.487], [1.526, 0.304, 22.684], [9.243, 7.229, 18.323], [0.413, 2.053, 22.966], [5.392, 2.35, 20.728], [6.778, 4.259, 17.384], [7.683, 3.621, 19.142], [9.545, 9.05, 24.437], [8.25, 7.3, 24.063], [9.14, 4.023, 20.381], [7.102, 2.051, 24.485], [4.3, 9.61, 19.414], [2.598, 6.925, 17.466], [0.412, 9.053, 22.965], [-0.198, 4.637, 16.507], [6.776, 3.804, 22.672], [2.446, 3.427, 20.093], [5.557, 8.732, 20.701], [2.761, 0.078, 20.034], [6.772, 7.301, 22.679], [2.998, 3.803, 24.073], [9.544, 5.551, 24.434], [8.249, 3.801, 24.061], [0.366, 5.361, 20.817], [6.877, 2.329, 16.936], [4.295, 5.554, 24.448], [6.622, 6.13, 18.348], [1.852, 5.554, 24.493], [4.456, 4.095, 20.294], [-0.046, 0.474, 18.7], [3.372, 5.599, 18.997], [4.297, 9.056, 24.443], [5.658, 5.551, 22.97], [1.544, 4.952, 19.257], [2.714, 7.563, 12.474], [5.147, 3.607, 18.478], [1.742, 9.133, 14.496], [5.082, 6.226, 14.827], [3.65, 2.926, 16.148], [7.627, 3.111, 14.252], [-0.408, 10.126, 15.811], [8.108, 6.376, 12.442], [5.154, 0.453, 18.332], [-0.03, 8.39, 15.203], [8.402, 5.889, 20.524], [1.689, 4.925, 17.262], [7.739, 7.334, 17.201], [8.395, 5.257, 16.496], [6.182, -0.312, 15.915], [3.633, 8.463, 17.977], [3.466, 6.601, 15.603], [0.853, 7.303, 16.387], [8.674, 7.945, 15.566]]}, "run_times": ["melt and quench of 2 cells with the learned potential PET-MAD, 64 runs (164 atoms): 2,657 to 6,683 s each on 4 vCPUs (AMD EPYC, Intel Xeon).", "r²SCAN relaxation, 128 runs (164 atoms): 102 to 1,099 s each on 16 vCPUs (AMD EPYC, Intel Xeon).", "HSE06 single point, 4 runs (164 atoms): 450 to 1,037 s each on 16 vCPUs (AMD EPYC, Intel Xeon)."]}